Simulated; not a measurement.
{"formula": "CoTi2S4", "space_group": "Fd-3m", "property": "magnetocrystalline anisotropy and orbital moments", "method": {"name": "r²SCAN with spin–orbit coupling, by second variation with a local stand-in for r²SCAN's exchange–correlation kernel in the spins' response", "program": "dft", "known_error": "We haven't tested its orbital moments against measurements."}, "notes": ["In the calculated order, spins are parallel out to 3.55 Å, and opposed in all of the Co–Ti pairs at 4.16 Å and in none of the Co–Co pairs at 4.35 Å. The real crystal's pattern can be another.", "Orbital moments are means over a site's atoms, within atomic spheres, in second variation, and positive where parallel to the atom's spin.", "The finest k-mesh has 216 points, with 142 empty bands and a smearing of 0.1 eV.", "The remaining notes are on the crystal's structure and ground state.", "Without a U, r²SCAN can turn an insulating sulfide or selenide with moments into a metal, as r²SCAN did GaV₄S₈ in our tests, though most such metals had no gap in HSE06 either.", "r²SCAN can give a metal moments that are too large, or that the real one lacks, and can choose the wrong order."], "structure": {"origin_choice": 2, "cell": {"a": 10.037}, "sites": [["Co", "8a", 0.125, 0.125, 0.125], ["Ti", "16d", 0.5, 0.5, 0.5], ["S", "32e", 0.2543, 0.2543, 0.2543]], "relaxed_in": "r²SCAN", "starting_structure": "a calculated one from the Alexandria database"}, "values": {"anisotropy_constant_MJ_per_m3": null, "spin_magnetisation_T": 0.09, "orbital_moments_μB": {"spins along a": {"Co": 0.09, "Ti": -0.011}}}, "ground_state": {"method": "r²SCAN", "program": "dft", "energy_above_hull_meV_per_atom": 30, "magnetic_order": "ferrimagnetic"}, "notes_on_the_results": {"notes": ["Spin–orbit coupling is added to the collinear state by second variation. In r²SCAN the spin moments within atomic spheres are Co 2.10, Ti −0.61, S 0.06 μB.", "The crystal and its order are cubic, so to second order in the coupling no direction is favoured. The fourth-order constant that is left isn't calculated. In a metal it is usually some hundredths of a MJ/m³, but can be much more where an atom has a large orbital moment.", "The remaining notes are on the crystal's structure and ground state.", "The crystal lies 30 meV per atom above another structure of this formula, one from the Materials Project in space group C2/m."]}, "run_times": {"this_property": ["r²SCAN single point with force-theorem magnetic anisotropy (14 atoms, 6×6×6 k-mesh, spin-polarised): 44 s on 16 vCPUs (Intel Xeon)."]}}